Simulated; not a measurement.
{"formula": "Ga0.633Ru0.367P", "space_group": "F-43m", "property": "random alloy", "of": {"alloy": "Ga1-xRuxP", "x": 0.367}, "method": {"name": "r²SCAN on a special quasirandom cell of 60 atoms, at 0 K and without the entropy of mixing", "program": "The DFT code, and icet 4.0 for the arrangement", "known_error": "We have no test on such alloys, and in our tests on eight alloys of two metals, the mixing energy missed the measured or fitted one by 17 meV per atom on average, and by 48 in Cu–Au."}, "notes": ["The distances are means over each shared site's 4 nearest atoms."], "caution": "Some of these results are doubtful; see the notes after them.", "structure": {"cell": {"a": 5.365}, "sites": [[{"Ga": 0.633, "Ru": 0.367}, "4a", 0, 0, 0], ["P", "4c", 0.25, 0.25, 0.25]], "relaxed_in": "r²SCAN", "starting_structure": "one between the relaxed GaP and RuP, both begun in the structure of GaP, which is a measured one from the Crystallography Open Database"}, "values": {"mixing_energy_meV_per_atom": 146.4, "interaction_parameter_eV_per_shared_site": 1.261, "formation_energy_eV_per_atom": -0.326, "net_spin_moment_μB_per_atom": 0.0, "density_g_per_cm3": 4.83, "volume_Å3_per_atom": 19.3, "volume_above_vegards_law_percent": 0.7, "mean_nearest_neighbour_distances_Å": {"Ga–P": 2.37, "Ru–P": 2.26}}, "ground_state": {"method": "r²SCAN", "program": "dft", "energy_above_hull_meV_per_atom": 255}, "notes_on_the_results": {"notes": ["The cell has no gap in r²SCAN, so HSE06 wasn't run.", "Among measured and predicted phases the hull is of GaP (F-43m), RuP2 (Pnnm) and RuGa2 (Fddd), and lies 109 meV per atom below the end members in this structure, from which the mixing energy is taken.", "The mixing energy takes the end members on the cell's own k-points, and would be 146.5 meV per atom with them on their usual meshes. In our tests on small cells of metals, the k-points left errors of up to 4 meV per atom in the mixing energy.", "Neither end member was found to have moments, and the cell was started with parallel spins on Ru. Another cell, which was started without spin, gave a mixing energy of 146.4 meV per atom, at x = 0.367. No other start was tried, so a lower state may exist.", "The cell ended with next to no moment.", "The structure is the supercell's average, in GaP's symmetry, and the atoms lie up to 0.24 Å from its sites. A learned potential took the relaxation's first steps, and DFT finished it.", "The formation energy is relative to α-Ga, hcp Ru and black P (measured enthalpies usually start from red P or else from white P, which lies higher)."]}, "run_times": {"this_property": ["r²SCAN single point, 2 runs (2 atoms): 5 s (1,024 k-points) and 6 s (6×6×6 k-mesh, spin-polarised) on 4 vCPUs (Intel Xeon).", "r²SCAN relaxation (2 atoms, 6×6×6 k-mesh, 4 steps): 5 s on 4 vCPUs (Intel Xeon).", "r²SCAN single point with band energies, 3 runs (2 atoms, 6×6×6 k-mesh): from 4 s (bands at 69 k-points) to 5 s (bands at 13 k-points) on 4 vCPUs (Intel Xeon), summing to 13 s.", "The learned potential PET-MAD, first guess at the structure, which DFT may not use (2 atoms): 11 s on 4 vCPUs (AMD EPYC).", "r²SCAN single point, 7 runs (2 atoms): from 4 s (7×7×7 k-mesh, spin-polarised) to 16 s (2,880 k-points) on 4 vCPUs (AMD EPYC), summing to 56 s.", "r²SCAN single point, 2 runs (60 atoms, 96 k-points): 2.6 to 2.7 min each on 16 vCPUs (AMD EPYC).", "r²SCAN relaxation, 5 runs (2 atoms): from 5 s (1,024 k-points, 2 steps) to 11 s (18×18×18 k-mesh, 4 steps) on 4 vCPUs (AMD EPYC), summing to 44 s.", "r²SCAN relaxation, 3 runs (60 atoms, 48 k-points, 7 steps): from 3.3 min to 7.7 min (spin-polarised) on 16 vCPUs (AMD EPYC), summing to 18 min.", "r²SCAN single point with band energies (2 atoms, 11×11×11 k-mesh, bands at 199 k-points): 5 s on 4 vCPUs (AMD EPYC).", "The learned potential PET-OMat, relaxations of the shaken end members, with the choice of their supercell (60 atoms): 43 s on 4 vCPUs (AMD EPYC).", "icet and the learned potential PET-OMat, search for a special quasirandom structure, and its relaxation to start DFT from (60 atoms): 25 s on 4 vCPUs (Intel Xeon).", "Together these used 6.4 vCPU-hours.", "Its runs, timed or not, include those on its pure end members."]}}